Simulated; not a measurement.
{"formula": "Fe3O3(PO4)", "space_group": "R3m", "property": "core-level shift in X-ray photoemission", "of": {"line": "P 2p", "reference": "CoP, in space group 62"}, "method": {"name": "r²SCAN without a U or spin–orbit coupling, with a core electron taken out of one atom in a supercell of 88 atoms, and the valence electrons relaxed (ΔSCF). Our own script subtracts the reference crystal's result", "program": "VASP 6.6.1, with our DFT code and pydefect 0.10.1 for a charged supercell's images", "known_error": "Our only tests on magnets were ten lines of Fe, Co, Ni, NiO, Co₃Sn₂S₂, CuBi₂O₄ and VN (to which r²SCAN gives moments), of which divalent Cu's lay 1.5 eV below the measured one, and the others from 0.7 below to 0.4 above, while in ionic oxides without moments most lines were about 1 eV too high."}, "notes": ["The spins were started in the crystal's antiferromagnetic order, but without its U. The reference, CoP, is calculated with no moments allowed, so any shift includes what the moments themselves do.", "The hole leaves the supercell charged. The screening part includes a correction of +0.38 eV for its periodic images, with the electrons' permittivity of 5.2 to 5.6 that our DFT code gives in PBEsol+U.", "Where P is bonded to oxygen or fluorine, as here, its line is less sure than usual. In our tests on oxides, a second code's shifts differed from VASP's by 0.3 to 0.5 eV.", "Counted from the valence band's top, as the known error's measurements of such crystals are too, a shift tells as much of that top as of the atom's charge. Counted from the Fermi level, as most spectra are, the line would lie higher by up to that top's real distance from the conduction band. The top is r²SCAN's, whose error differs between kinds of state, so a small shift between two crystals with unlike tops may be the functional's.", "A positive shift is a higher binding energy than the reference's. The initial-state part is from the level's depth in the ground state, and the screening part is positive where the hole is screened less well than in the reference. Satellites, vibrations and surfaces are left out.", "The level's depth is from the crystal's own cell, and the screening part from two runs of the supercell with the same settings, with the hole and without. There the hole's atom is a species of its own, and the others may have softer PAW files.", "The reference was calculated at its measured structure.", "The remaining notes are on the crystal's structure and ground state.", "In our tests on oxides, the gap in r²SCAN with a U missed measured ones by 0.5 eV on average, and was about as often too wide as too narrow.", "r²SCAN+U can choose the wrong magnetic order, or give one to a crystal that really has none."], "structure": {"cell": {"a": 8.03, "c": 6.871}, "sites": [["Fe", "9b", 0.1298, 0.8702, 0], ["P", "3a", 0, 0, 0.5922], ["O", "3a", 0, 0, 0.8223], ["O", "9b", 0.2066, 0.7934, 0.7745], ["O", "9b", 0.2283, 0.7717, 0.1966]], "relaxed_in": "r²SCAN+U (U = 2.5 eV on Fe)", "starting_structure": "a measured one from the Crystallography Open Database"}, "values": {"binding_energy_from_the_valence_band_top_eV": 131.2, "binding_energy_shift_eV": 1.7, "initial_state_part_eV": -0.45, "screening_part_eV": 2.15, "counted_from": "the valence band's top", "reference_counted_from": "the Fermi level"}, "ground_state": {"method": "r²SCAN+U", "program": "our DFT code", "energy_above_hull_meV_per_atom": 6, "magnetic_order": "antiferromagnetic"}, "run_times": {"this_property": ["Our DFT code, PBEsol+U DFPT permittivity and Born charges with their ground state (22 atoms, 80 k-points, further k-points of its own for the field's response, spin-polarised): 36 s on 16 vCPUs (AMD EPYC).", "pydefect, image-charge correction: 2 s on 4 vCPUs (AMD EPYC).", "Its runs, timed or not, include those on its reference."]}}